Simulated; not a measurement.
{"formula": "La2Ni4BiSb3", "space_group": "P-4m2", "property": "Mössbauer parameters", "of": {"nucleus": "121Sb"}, "method": {"name": "r²SCAN", "program": "dft", "known_error": "In our tests its isomer shifts missed 16 measured ones by 0.5 mm/s on average, and its quadrupole couplings missed 83 measured ones of various elements, three of them Sb's, by 10% in the median."}, "notes": ["The parameters are for atoms at rest. Velocities are for the γ ray of 37.13 keV. The coupling is eQVzz, for the ground level's tabulated quadrupole moment Q of −543 mb (Stone, IAEA, INDC(NDS)-0833, 2021). A site's number counts its element's sites in the structure's order.", "The isomer shift is against InSb, from the density at the nucleus by a straight line that is fitted to the measured shifts of 16 sites. In our tests that line put InSb itself at +0.47 mm/s, and not at zero. How well it ranks similar crystals hasn't been tested.", "Spin–orbit coupling is left out, which can move the gradients at and beside Bi and Sb. In our tests it moved some heavy elements' by next to nothing, and Bi's in Bi₂Se₃ by over half."], "caution": "Some of these results are doubtful; see the notes after them.", "structure": {"cell": {"a": 4.535, "c": 10.071}, "sites": [["La", "2g", 0, 0.5, 0.2325], ["Ni", "1a", 0, 0, 0], ["Ni", "1b", 0.5, 0.5, 0], ["Ni", "2g", 0, 0.5, 0.6269], ["Bi", "1c", 0.5, 0.5, 0.5], ["Sb", "1d", 0, 0, 0.5], ["Sb", "2g", 0, 0.5, 0.8764]], "relaxed_in": "r²SCAN", "starting_structure": "a calculated one from the Alexandria database"}, "values": {"sites": {"Sb1": {"isomer_shift_mm_per_s": 0.32, "quadrupole_coupling_mm_per_s": 7.1, "Vzz_1e21_V_per_m2": -16.2, "asymmetry": 0, "Vzz_axis": "along c"}, "Sb2": {"isomer_shift_mm_per_s": 2.2, "quadrupole_coupling_mm_per_s": -0.1, "Vzz_1e21_V_per_m2": 0.22, "asymmetry": 0.07, "Vzz_axis": "at right angles to c"}}, "mean_isomer_shift_mm_per_s": 1.58}, "ground_state": {"method": "r²SCAN", "program": "dft", "energy_above_hull_meV_per_atom": 21, "magnetic_order": "none"}, "notes_on_the_results": {"notes": ["At Sb2, a coarser mesh of k-points changes the quadrupole coupling by 0.02 mm/s.", "By Löwdin's projections, Sb1's valence shell holds 1.64 s and 3.56 p electrons, of which the p orbital along the axis of Vzz holds 1.32 electrons, and the two across it 1.12 each on average; Sb2's valence shell holds 1.55 s and 3.78 p electrons, of which the p orbital along the axis of Vzz holds 1.26 electrons, and the two across it 1.26 each on average. These counts move charge from anions to cations, so they compare only between sites with like neighbours, and to about 0.03 electron. In our tests such counts followed large changes of a gradient, but not always those of about 10%. In a few test crystals an s electron was worth about −19 mm/s of shift, and a p electron +1."]}, "run_times": {"this_property": ["r²SCAN single point with electric field gradients, 2 runs (10 atoms): 28 s (968 k-points) and 42 s (1,960 k-points) on 16 vCPUs (AMD EPYC).", "r²SCAN single point (10 atoms, 432 k-points): 63 s on 4 vCPUs (AMD EPYC).", "Together these used 23 vCPU-minutes."]}}